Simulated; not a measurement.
{"subject": "InSb with O on 3.12% of the Sb sites (4.5×10²⁰ cm⁻³)", "series": ["Dopants on 3.12% of the Sb sites of InSb (4.5×10²⁰ cm⁻³)", "O on Sb in InSb"], "host": {"name": "InSb", "space_group": "F-43m", "conventional_vectors_ang": {"a": [6.521, 0.0, 0.0], "b": [0.0, 6.521, 0.0], "c": [0.0, 0.0, 6.521]}, "about": "Its lattice was relaxed beforehand in our DFT code, with r²SCAN+rVV10.", "conduction_edge_at": "Γ", "valence_edge_at": "Γ"}, "cell": {"about": "One neutral dopant in a periodic cell with the undoped lattice, so the dopants form an ordered array, all of them substitutional, with no pairs, clusters or compensating defects. It doesn't show whether so much can be dissolved, or how much of it would be active in a real sample. In particular, one neutral dopant can't form a negative DX centre by taking another's electron.", "formula": "In32Sb31O", "nearest_dopants_apart_ang": 13.0, "vectors_ang": [[13.041, 0.0, 0.0], [0.0, 13.041, 0.0], [0.0, 0.0, 13.041]]}, "structure": {"method": "r²SCAN in VASP 6.6.1 (our patched build), on a k-mesh of 3×3×3, through Γ, with our own optimiser. PBEsol first relaxed 6 starts with no symmetry in a cell of 64 atoms: the dopant on its site, with its neighbours moved out or in, with a bond broken in either of two ways, and shaken. r²SCAN then relaxed the lowest few there, each with the symmetry that it nearly had, and the best once more with no symmetry and a bond stretched. A form with less symmetry is taken only if it's lower by about 0.03 eV. In r²SCAN, a dopant whose valence differs from the replaced atom's began with a moment, and unless one is given lost it, or was lower without it. A hybrid's own relaxation, which wasn't run, might trap a carrier that this leaves free.", "site": "Sb site, beside 4 In", "point_group": "-43m", "keeps_the_site's_symmetry": true, "dopant's_move_ang": 0.0, "bonds_ang": ["In 2.342", "In 2.342", "In 2.342", "In 2.342"], "the_replaced_atom's_bonds_ang": ["In 2.824", "In 2.824", "In 2.824", "In 2.824"], "atoms_near_the_dopant_ang": ["O 0.000 0.000 0.000", "In 1.352 -1.352 1.352", "In 1.352 1.352 -1.352", "In -1.352 -1.352 -1.352", "In -1.352 1.352 1.352"]}, "lattice_strain": {"method": "r²SCAN in VASP 6.6.1 (our patched build): the doped cell's stress, less the undoped cell's and corrected for the plane waves' cutoff and the forces left on its atoms, over the host's stiffness. This is the strain that would free the cell, to first order, averaged over the dopant's orientations. It includes the free carriers' own effect. The bands below are at the undoped lattice, and the gap's further change is the undoped host's under this strain, in r²SCAN.", "known_error": "Against measured lattices, for 17 dopants in Si, Ge, diamond, GaAs, GaSb and two oxides, the median error in the strain over the dopants' density was 0.25 Å³, or 9%, with every sign right, which passed our check. In those oxides, Nb's in SrTiO₃ was 1% too large, and Sn's in In₂O₃ 37% too small. It has no layered host.", "mean_linear_strain_percent": -0.629, "linear_strain_over_the_dopants'_density_ang3": -13.96, "gap's_further_change_eV": 0.115}, "bands": {"method": "Each method is a self-consistent run in VASP 6.6.1 (our patched build) on the structure above, with a Gaussian smearing of 0.08 eV and no spin–orbit coupling. Our own script unfolds its orbitals by projecting them on the host's Bloch states. A doped cell's band edge is where most of the weight of the host's edge state has gone, so the dopant's own states may lie in the gap beyond it. Where the dopant splits degenerate states, an edge or valley is the mean of those that fold onto one k-point of the cell. Changes are from the same cell with no dopant, and an edge's own shift is against the mean potential at the cores of the host's atoms beyond the dopant's neighbours. A share on an atom is that of the weight within all the atoms' spheres. Carriers count as free where over half of their orbital (or 35%, if that gives a whole number of them) lies on the host's few states nearest the edge, or nearly all on its nearest dozen, and the edge itself holds some. Two filled orbitals that share one such state evenly count as one. The plane waves reach 430 eV, with the PAW files In_d_GW, O_GW and Sb_GW. Levels are from the doped cell's valence edge, and their ranges are over the k-points that were run. The dopant's own are the states with over a quarter of their weight on it, within the energies that were looked at. For these levels, an edge that isn't well defined is taken as the undoped cell's, aligned by the potential at the cores, or, in a cell with no free carriers or partly filled band, as its lowest empty level, if that is higher.", "known_error": "Which of a dopant's carriers are bound, and its own levels, weren't checked against measurements, and one dopant in a cell can't be a mixture of charge states. Mo on 6.25% of In₂O₃'s In sites has no free electrons here in HSE06, though measured Mo-doped films have 2 to 5×10²⁰ cm⁻³. In our tests on F in ZnO and Al in Si, a cutoff of 620 eV with finer grids moved the meta-GGAs' change of gap, Fermi level and mass by at most 1%. For Al in 54 atoms of Si, a finer k-mesh moved HSE06's by 3%, 1% and under 1%. The array's shape matters. For 147 dopants in two shapes of cell, scaled to one concentration, r²SCAN's change of gap differed by a median of 0.012 eV (28% of it), and for one in ten by over 0.04 eV, or more than its own size. ", "HSE06, a screened hybrid": {"k_mesh": "2×2×2, shifted off Γ", "spin": "It was run without spin.", "outcome": "The dopant mixes so strongly with the host's conduction band that its electrons are neither clearly free nor clearly bound, so they are given no number, Fermi level or mass.", "undoped_gap_eV": 0.323, "conduction_edge": {"note": "It isn't well defined, since the dopant spreads its weight over levels that lie well apart.", "split_between": [{"shift_eV": -0.845, "weight_percent": 46}, {"shift_eV": 0.449, "weight_percent": 40}, {"shift_eV": 1.417, "weight_percent": 8}]}, "valence_edge": {"shift_eV": -0.071, "weight_kept_percent": 89, "on_the_dopant_percent": 0.8}, "conduction_band_at_the_level_that_one_electron_for_each_dopant_would_reach": {"slope_over_the_undoped_band's": 0.84, "at_each_pair_of_k_points": [0.9, 0.8], "with_only_the_seven_nearest_put_down_to_the_array": 0.83, "with_the_array's_own_slowing": 0.71, "weight_kept_percent": 69, "on_the_dopant_percent": 1.0, "mostly_in_its_shell": "p", "on_the_replaced_atom_when_undoped_percent": 1.5}}, "r²SCAN, a meta-GGA": {"k_mesh": "3×3×3, through Γ", "spin": "It was started with a moment, and lost it.", "outcome": "The dopant mixes so strongly with the host's conduction band that its electrons are neither clearly free nor clearly bound, so they are given no number, Fermi level or mass.", "conduction_edge": {"note": "It isn't well defined, since the dopant spreads its weight over levels that lie well apart.", "split_between": [{"shift_eV": -0.788, "weight_percent": 47}, {"shift_eV": 0.424, "weight_percent": 40}, {"shift_eV": 1.363, "weight_percent": 8}]}, "valence_edge": {"shift_eV": -0.075, "weight_kept_percent": 88, "on_the_dopant_percent": 1.0}, "conduction_band_at_the_level_that_one_electron_for_each_dopant_would_reach": {"slope_over_the_undoped_band's": 0.84, "at_each_pair_of_k_points": [0.9, 0.8], "with_only_the_seven_nearest_put_down_to_the_array": 0.83, "with_the_array's_own_slowing": 0.71, "weight_kept_percent": 67, "on_the_dopant_percent": 1.1, "mostly_in_its_shell": "p", "on_the_replaced_atom_when_undoped_percent": 1.4}}, "TASK, a meta-GGA made for band gaps": {"k_mesh": "3×3×3, through Γ", "spin": "It was started with a moment, and lost it.", "outcome": "The dopant mixes so strongly with the host's conduction band that its electrons are neither clearly free nor clearly bound, so they are given no number, Fermi level or mass.", "conduction_edge": {"note": "It isn't well defined, since the dopant spreads its weight over levels that lie well apart.", "split_between": [{"shift_eV": -0.857, "weight_percent": 48}, {"shift_eV": 0.481, "weight_percent": 40}, {"shift_eV": 1.503, "weight_percent": 8}]}, "valence_edge": {"shift_eV": -0.079, "weight_kept_percent": 88, "on_the_dopant_percent": 0.9}, "conduction_band_at_the_level_that_one_electron_for_each_dopant_would_reach": {"slope_over_the_undoped_band's": 0.73, "at_each_pair_of_k_points": [0.79, 0.68], "with_only_the_seven_nearest_put_down_to_the_array": 0.71, "with_the_array's_own_slowing": 0.57, "weight_kept_percent": 58, "on_the_dopant_percent": 2.0, "mostly_in_its_shell": "p", "on_the_replaced_atom_when_undoped_percent": 1.6}}, "LAK, a meta-GGA made for gaps and bonding": {"k_mesh": "3×3×3, through Γ", "spin": "It was started with a moment, and lost it.", "outcome": "The dopant mixes so strongly with the host's conduction band that its electrons are neither clearly free nor clearly bound, so they are given no number, Fermi level or mass.", "conduction_edge": {"note": "It isn't well defined, since the dopant spreads its weight over levels that lie well apart.", "split_between": [{"shift_eV": -0.847, "weight_percent": 43}, {"shift_eV": 0.374, "weight_percent": 43}, {"shift_eV": 1.253, "weight_percent": 8}]}, "valence_edge": {"shift_eV": -0.068, "weight_kept_percent": 88, "on_the_dopant_percent": 0.9}, "conduction_band_at_the_level_that_one_electron_for_each_dopant_would_reach": {"slope_over_the_undoped_band's": 0.79, "at_each_pair_of_k_points": [0.85, 0.75], "with_only_the_seven_nearest_put_down_to_the_array": 0.77, "with_the_array's_own_slowing": 0.66, "weight_kept_percent": 64, "on_the_dopant_percent": 1.4, "mostly_in_its_shell": "p", "on_the_replaced_atom_when_undoped_percent": 1.5}, "impurity_bands_in_the_gap": [{"mean_eV": 0.35, "range_eV": [0.0, 0.45], "filled_percent": 50, "on_the_dopant_percent": 4, "on_its_neighbours_percent": 28, "can_hold_electrons": 2}], "energies_looked_at_eV": [-1.2, 2.5]}}, "run_times": ["PBEsol relaxation of a doped cell in VASP, 6 runs (64 atoms): 207 to 408 s each on 16 vCPUs (AMD EPYC, Intel Xeon).", "r²SCAN relaxation of a doped cell in VASP, 4 runs (64 atoms): 587 to 7,554 s each on 32 vCPUs (AMD EPYC, Intel Xeon).", "r²SCAN bands of the doped cell in VASP, 2 runs (64 atoms): 2,031 to 2,630 s each on 32 vCPUs (AMD EPYC, Intel Xeon).", "r²SCAN bands of the undoped cell in VASP (64 atoms): 1,020 s on 32 vCPUs (AMD EPYC).", "TASK bands of the doped cell in VASP (64 atoms): 1,720 s on 32 vCPUs (Intel Xeon).", "TASK bands of the undoped cell in VASP (64 atoms): 1,299 s on 32 vCPUs (AMD EPYC).", "LAK bands of the doped cell in VASP (64 atoms): 2,140 s on 32 vCPUs (Intel Xeon).", "LAK bands of the undoped cell in VASP (64 atoms): 896 s on 32 vCPUs (AMD EPYC).", "HSE06 bands of the doped cell in VASP (64 atoms): 11,024 s on 32 vCPUs (AMD EPYC).", "HSE06 bands of the undoped cell in VASP (64 atoms): 7,556 s on 32 vCPUs (Intel Xeon).", "r²SCAN stress of the doped cell in VASP (64 atoms): 3,929 s on 32 vCPUs (AMD EPYC).", "r²SCAN stress of the undoped cell in VASP (64 atoms): 796 s on 32 vCPUs (Intel Xeon)."]}